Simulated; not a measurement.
{"formula": "MnGeO", "space_group": "Imm2", "property": "magnetic moments under pressure", "method": {"name": "r²SCAN, from cells of slightly less and more volume with the shape and atoms relaxed, at 0 K", "program": "dft", "known_error": "In our tests of r²SCAN on three strongly magnetic metals, the net moment's fall with pressure was within 12% of the measured one in two of them, but three times too small in YFe₂, and in 29 crystals whose d ln m/d ln V was 1 or more, another meta-GGA found no magnetic order in half, and typically differed by a factor of two in the rest."}, "notes": ["r²SCAN can give V, Cr or Mn moments that are too large, or that the real metal lacks, and may then make it far too soft. In one test, on ten metals in which a third or more of the atoms were of those elements and had at least 1 μB, three bulk moduli were 24 to 43% below the measured ones, and the rest within 18%.", "The remaining notes are on the crystal's structure and ground state.", "Without a U, r²SCAN can turn an insulating oxide or halide with moments into a metal.", "r²SCAN can give a metal moments that are too large, or that the real one lacks, and can choose the wrong order.", "r²SCAN's large moments on Mn made several metals' volumes over 5% too large in our tests."], "caution": "The crystal's structure or ground state is in some doubt; see the notes after the results.", "values": {"log_moment_slope_with_log_volume": 0.24, "hydrostatic_bulk_modulus_GPa": 69.7}, "structure": {"cell": {"a": 3.402, "b": 4.097, "c": 12.266}, "sites": [["Mn", "2a", 0, 0, 0], ["Mn", "2a", 0, 0, 0.3804], ["Ge", "2b", 0, 0.5, 0.1645], ["Ge", "2b", 0, 0.5, 0.6997], ["O", "2b", 0, 0.5, 0.0008], ["O", "2b", 0, 0.5, 0.4076]], "relaxed_in": "r²SCAN", "starting_structure": "a calculated one from the Alexandria database"}, "ground_state": {"method": "r²SCAN", "program": "dft", "energy_above_hull_meV_per_atom": 281, "magnetic_order": "antiferromagnetic"}, "notes_on_the_results": {"notes": ["With 2% less and more volume (steps of 0.02 in ln V), and the shape and atoms relaxed, in the same magnetic order, the pressure changes by +1.49 and −1.30 GPa, which is a bulk modulus of 69.7 GPa. Each 1% of volume changes a by 0.37%, b by 0.02% and c by 0.60%.", "The integral of the spin density's size, which is 1.53 μB per atom, changes by −0.48% when squeezed and by +0.46% when stretched, so d ln m/d ln V is 0.24.", "The remaining notes are on the crystal's structure and ground state.", "In its magnetic order, a distortion strains the crystal by up to 1.0% and shifts atoms by up to 0.06 Å, which is averaged out in the structure that is given."]}, "run_times": {"this_property": ["r²SCAN relaxation in a fixed cell, 9 runs (12 atoms, 560 k-points, spin-polarised): from 40 s (2 steps) to 76 s (5 steps) on 16 vCPUs (AMD EPYC), summing to 8.6 min."]}}